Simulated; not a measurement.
{"formula": "Y6SeO12", "space_group": "R-3", "property": "point defect", "of": {"defect": "Nd on Y's site"}, "method": {"name": "r²SCAN supercell at one k-point, searched from several starting structures in PBEsol, corrected for its size, and set against HSE06's band edges, with the 4f electrons of Nd held in the core, as many as Nd³⁺ has", "program": "VASP 6.6.1, with our DFT code for the band edges and the permittivity, and pydefect 0.10.1 for the correction", "known_error": "This sort of defect wasn't checked systematically, but donors' levels deeper than 0.1 eV were 0.4 eV from measured ones on average, and anion vacancies' 0.6 eV; any level at which the 4f shell of Nd gains or loses an electron is missing, and so is any charge that needs one; formation energies were 0.5 eV off for Schottky and Frenkel pairs, nearly all in halides, and a like calculation of neutral oxygen vacancies was 0.8 eV off."}, "notes": ["Charges from +2 to −4 were calculated, in a supercell of 76 atoms whose images lie 9.7 Å apart. There, at one mean-value k-point, away from Γ, VASP relaxed 25 defect structures with PBEsol, and then, with r²SCAN, the best at each charge that the defect held. A relaxation stops, often at its first step in the second functional, once it is predicted to gain under 4 meV more in the first or 8 meV in the second, and that gain is counted. One that runs out of steps may have up to 50 meV left. The size correction (after Kumagai and Oba) uses a static permittivity of 14.3 to 15.6 by axis.", "The 4f electrons of Nd are held in the core, so any band edge, level or trapping that they would bring is left out.", "An electron that might trap itself beside it wasn't sought. Only the nearest neighbours are listed, so longer bonds may be left out. HSE06 often makes so wide a gap too narrow, by a few tenths of an eV or, in the widest, by over 2 eV, so levels may lie further from one edge or both than is given, and one just inside the true gap may be missed. The edges' error also passes into the formation energies of charged states, and of those with a shallow or localised carrier.", "The remaining notes are on the crystal's structure and ground state.", "The gap in r²SCAN is typically 20 to 30% too narrow, by our tests."], "caution": "Some of these results are doubtful; see the notes after them.", "values": {"host_band_gap_eV": 3.92, "stable_charges": [0], "further_charges_may_be_stable": true, "transition_levels": [], "formation_energy_with_fermi_level_at_valence_band_top_eV": {"0": 0.6}, "formation_energy_with_fermi_level_in_mid_gap_eV": 0.6, "growth_for_these_energies": {"chemical_potentials_from_elements_at_0_K_eV": {"Nd": -8.55, "Y": -8.73}, "in_equilibrium_with": ["the phases into which the crystal would decompose, in its place", "solid Y₂O₃ from the Materials Project", "solid Y₂O₂(SeO₄) (structure by analogy)", "solid Nd₂O₂(SeO₄) (structure by analogy)", "solid Y₂(SeO₃)₃ (structure by analogy)"]}}, "structure": {"cell": {"a": 9.664, "c": 9.29}, "sites": [["Y", "18f", 0.045, 0.2554, 0.6456], ["Se", "3a", 0, 0, 0], ["O", "18f", 0.0337, 0.2266, 0.4033], ["O", "18f", 0.0436, 0.1772, 0.8925]], "relaxed_in": "r²SCAN", "starting_structure": "a guess, made by putting other elements into another crystal's structure, and relaxing or resizing it with learned potentials"}, "ground_state": {"method": "r²SCAN", "program": "our DFT code", "energy_above_hull_meV_per_atom": 8, "magnetic_order": "none"}, "notes_on_the_results": {"notes": ["Aligned by the mean electrostatic potential, HSE06's valence-band top lies 0.77 eV below r²SCAN's, and its conduction-band bottom 0.42 eV above r²SCAN's, whose gap is 2.72 eV with the supercell's settings. Unless it is said below, a deep level stays put while those edges move, so its depth changes by that edge's shift.", "At a charge of 0, it has 7 O at 2.26 to 2.61 Å, where Y had 7 O at 2.17 to 2.61 Å. At a charge of −2, it has 7 O at 2.25 to 2.62 Å, where Y had 7 O at 2.17 to 2.61 Å. At a charge of −4, it has 7 O at 2.27 to 2.52 Å, where Y had 7 O at 2.17 to 2.61 Å. At a charge of +1 the defect has the localised hole. It is shared by two O, which close from 2.65 to 2.36 Å and hold 38% and 35% of its orbital.", "At a charge of +2 it or the atoms near it can rearrange, but the best such structure that was found misses being stable by 0.10 eV where it comes nearest: it has 7 O at 2.20 to 2.55 Å, where Y had 7 O at 2.17 to 2.61 Å, and lies 0.3 Å off the site, and one O atom has moved 0.7 Å off its site, and two O have formed a bond of 1.54 Å.", "By these energies the crystal can't form from O₂ at 1000 K and 1 bar (−1.10 eV for O), so, of the growths that its competing phases allow, the one that needs the least of that gas is taken, whether or not it is the best. These energies put the crystal 8 meV per atom above its competing phases of other formulas, which is within the functional's error, so it is taken as level with them, which narrows the chemical potentials' range or fixes them.", "The following capture's numbers are only for information, and aren't settled, since the energy of one of its two charges isn't. At a charge of −2 the defect can capture a hole from the valence-band top, which frees 2.36 eV. The atoms then move, by 1.4 amu^½ Å in mass-weighted distance, and give 0.70 eV to phonons, so the emission peaks at 1.66 eV. Of that relaxation, 0.02 eV is the correction for the cell's size, mostly for the ions' polarisation beyond it. The motion and its forces are only those within the cell. By the forces that set off that motion, the phonons' mean energy is 61 meV, and so the Huang–Rhys factor is 12. That makes the band 0.49 eV wide at half its height in the cold, and 0.54 eV at 300 K. The two states' parabolas cross 0.98 eV up, which is the classical barrier to capture without light. Any error in HSE06's gap passes into these energies. This capture is at the level (−1/−2), 2.36 eV above the valence-band top and 1.55 eV below the conduction-band bottom. That isn't among the levels above, since the state at a charge of −1 misses being stable by 0.34 eV where it comes nearest. In that state, with one unpaired electron and 89% of the atoms' spin on one Se and six O, it has 7 O at 2.25 to 2.61 Å, where Y had 7 O at 2.17 to 2.61 Å.", "At a charge of −2, but for the move of the conduction-band bottom to HSE06's, electrons are bound hardly more deeply than in the perfect crystal, if at all, and may lie on the host. So that charge isn't counted. At a charge of −4, but for the move of the conduction-band bottom to HSE06's, electrons are bound hardly more deeply than in the perfect crystal, if at all, and may lie on the host. So that charge isn't counted. A hole traps itself beside it by 0.84 eV, and in the perfect crystal by 0.72 eV, so the defect hardly binds it, and the energy and levels at a charge of +1 aren't counted. Whether a charge more negative than 0 is stable isn't known, since that turns on an energy that this method can't give.", "These numbers aren't settled, and are only for information. With the Fermi level at the valence-band top, the formation energy came out at −0.14 eV at a charge of +2, −0.24 eV at +1, 3.65 eV at −1, 6.01 eV at −2, 9.10 eV at −3 and 11.78 eV at −4. A localised carrier's energy is from an orbital of the distorted cell without it, and moves with its band edge from r²SCAN to HSE06. Counted from the valence-band top, the runs put the level (+1/0) at 0.84 eV, the level (0/−2) at 2.71 eV and the level (−2/−4) at 2.89 eV."]}, "run_times": {"this_property": ["Our DFT code, r²SCAN single point (19 atoms, 54 k-points): 7 s on 4 vCPUs (Intel Xeon).", "Our DFT code, HSE06 single point with band energies (19 atoms, 54 k-points, bands at 1 k-point): 68 s on 16 vCPUs (Intel Xeon).", "Our DFT code, r²SCAN single point with band energies (19 atoms, 100 k-points, bands at 4 k-points): 12 s on 4 vCPUs (Intel Xeon).", "Our DFT code, r²SCAN DFPT Γ-point phonons, permittivity and Born charges with their ground state (19 atoms, 81 k-points, further k-points of its own for the field's response): 54 s on 16 vCPUs (AMD EPYC).", "pydefect, finite-size charge corrections, 37 runs: 2 to 9 s each on 4 vCPUs (AMD EPYC), summing to 2.5 min.", "Its runs, timed or not, include those on the perfect crystal, and any on an element, but not those behind its hull of competing phases."]}}